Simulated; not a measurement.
{"formula": "Zn2SnO4", "space_group": "P4_122", "property": "a dopant's or impurity's charge states, levels and formation energy", "of": {"defect": "Hf on Sn's site"}, "series": ["Guests on Sn's site in Zn2SnO4 (P4_122)", "Hf on Sn's site in different crystals"], "results": {"r²SCAN": {"method": {"name": "r²SCAN supercell at one k-point, searched from several starting structures in PBEsol, corrected for its size, and set against HSE06's band edges, with the energies of the states that are stable or nearly so from a larger supercell of 280 atoms", "program": "VASP 6.6.1 for the supercells and the alignment of the band edges, and our DFT code for the host's permittivities, gap in HSE06 and competing phases, with our own scripts for the search, the relaxations and the size correction", "known_error": "As it's run here, against 33 measured levels of 4d and 5d metals on a site (21 in Si or Ge), this method was 0.18 eV off on average, or 14% of the gap (35% at worst), and mostly too high, where guessing mid-gap is 26% off. Any that it didn't find in the gap (5) count as at its edge. That passed our mark. The tests of the method as it's run here weren't blind: the calculation, and our rules for which values count, were refined after results on those cases had been seen, though nothing was fitted to them. Formation energies were checked only for 8 interstitial 3d metals in Si, and were 0.43 eV (16%) from measured ones on average, and mostly too low.", "formation_energies": "They are VASP's, all raised by 0.32 eV, which is our DFT code's difference from it on single points at a charge of 0, each with its own elements. That is because VASP's PAW files here are lighter. The codes' difference can change with the guest's valence and bonds, so at another charge most of that shift may not apply."}, "values": {"host_band_gap_in_HSE06_eV": 3.27, "stable_charges": [0], "transition_levels": [], "formation_energy_with_fermi_level_at_valence_band_top_eV": {"0": 0.6}, "formation_energy_with_fermi_level_in_mid_gap_eV": 0.6, "growth_for_these_energies": {"favours_the_defect": "most", "chemical_potentials_from_elements_at_0_K_eV": {"Hf": -5.8, "Sn": 0.0}, "in_equilibrium_with": ["the phases into which the crystal would decompose, in its place", "solid SnO₂ from the Materials Project", "solid HfO₂ from the Materials Project"]}}, "bader_charges": {"method": "Bader's partition of r²SCAN's density in our DFT code, on VASP's structures and spins, in units of e. They are usually much smaller than formal charges.", "by_the_cell's_charge": {"0": {"guest": 2.69, "atom_that_it_replaces": 2.53, "nearest_neighbours": [{"element": "O", "count": 6, "mean_charge": -1.34, "in_the_perfect_crystal": -1.31}]}}}, "second_code": {"method": "Our DFT code repeated the stable states in r²SCAN as single points on VASP's structures and spins, with its own PAW files and its own energies of the elements. It then searched each for a lower electronic state, with the spin free and the atoms held. The structures, the band edges, any change in a larger supercell and any hydrogen-like estimate are taken from the first calculation, so those aren't checked. For a localised carrier only the closed shell at its structure was repeated, since its energy is taken from that.", "formation_energy_from_the_elements_in_mid_gap": {"VASP_eV": -5.52, "dft_eV": -5.2, "difference_as_percent": 5.8}, "search_by_charge": {"0": "It found no state more than 0.05 eV lower."}}}, "HSE06": {"method": {"name": "HSE06 supercell at one k-point, with the atoms relaxed from where r²SCAN left them after a search in PBEsol, and also from where the other hybrid did, and corrected for its size, with r²SCAN's changes of energy in a larger supercell of 280 atoms", "program": "Our DFT code, after the semilocal runs in VASP 6.6.1, with our own scripts for the search, the relaxations and the size correction", "known_error": "As it's run here, against 33 measured levels of 4d and 5d metals on a site (21 in Si or Ge), this method was 0.12 eV off on average, or 10% of the gap (32% at worst), and mostly too high, where guessing mid-gap is 26% off. Any that it didn't find in the gap (6) count as at its edge. That passed our mark. The tests of the method as it's run here weren't blind: the calculation, and our rules for which values count, were refined after results on those cases had been seen, though nothing was fitted to them."}, "values": {"stable_charges": null, "transition_levels": null}}, "DD-RSH-CAM": {"method": {"name": "DD-RSH-CAM supercell at one k-point, with the atoms relaxed from where r²SCAN left them after a search in PBEsol, and corrected for its size, with r²SCAN's changes of energy in a larger supercell of 280 atoms", "program": "Our DFT code, after the semilocal runs in VASP 6.6.1, with our own scripts for the search, the relaxations and the size correction", "known_error": "As it's run here, against 31 measured levels of 4d and 5d metals on a site (21 in Si or Ge), this method was 0.17 eV off on average, or 13% of the gap (32% at worst), and mostly too high, where guessing mid-gap is 25% off. Any that it didn't find in the gap (6) count as at its edge. That passed our mark. It gave no value for 2 more. The tests of the method as it's run here weren't blind: the calculation, and our rules for which values count, were refined after results on those cases had been seen, though nothing was fitted to them."}, "values": {"host_band_gap_eV": 4.78, "stable_charges": null, "transition_levels": [{"charges": "+2/0", "above_valence_band_eV": null, "below_conduction_band_eV": null}]}}}, "agreement": "This defect has settled charges or levels only in r²SCAN, so no other functional confirms them.", "formation_energy_from_the_elements_in_mid_gap": {"about": "The guest comes from its element at 0 K, and any atom that it replaces returns to its own, so no compound limits their chemical potentials. The Fermi level is in the middle of HSE06's gap, and each method has its own lowest charge there. The elements have r²SCAN's structures and magnetic orders in each method, but for weak moments and moves worth under 0.05 eV, and any change that r²SCAN found in a larger supercell is added in each. Unless it's noted otherwise, the r²SCAN and rev-vdW-DF2 values are VASP's, shifted by our DFT code's difference from it on single points in r²SCAN. The HSE06 value comes from the same code and supercells as its levels, with no dispersion forces. The rev-vdW-DF2 value comes from single points in VASP on r²SCAN's structures and spins, at each charge within 0.5 eV of the lowest in r²SCAN. HSE06's and rev-vdW-DF2's formation energies haven't been checked against measurements. The shift of VASP's values is 0.32 eV upwards.", "r²SCAN": {"program": "VASP, shifted towards our DFT code", "charge": 0, "energy_eV": -5.2}, "HSE06": {"no_value": "It isn't settled in this method."}, "rev-vdW-DF2": {"program": "VASP, shifted towards our DFT code", "charge": 0, "energy_eV": -4.92}, "agreement": {"on_the_sign": "they agree", "spread_eV": 0.28, "spread_as_percent_of_the_mean_size": 6}}, "explaining_quantities": {"about": "These are for the first supercell, and the charges that came out stable, except those whose energy is only an estimate. Each functional relaxes from the last one's structure, and stops once it's predicted to gain under 8 meV more (16 in r²SCAN, after its first step), so distances may be a few hundredths of an Å off its own minimum, or still the last one's. One k-point can split bonds that should be equal, by as much as 6% for a soft centre in a narrow gap, and so a splitting of that size doesn't show a real distortion. A guest's move off its site may be false too. Orbitals are Kohn–Sham ones at the supercell's one k-point, which misses the band edges, and count from that functional's own valence-band top with no correction for the cell's charge, so they aren't transition levels. The nearest atoms needn't all be bonded.", "host_band_edges_on_r²SCAN's_structure_with_the_mean_potentials_aligned": {"r²SCAN": {"valence_band_top_eV": 0.0, "conduction_band_bottom_eV": 2.01}, "HSE06": {"valence_band_top_eV": -0.96, "conduction_band_bottom_eV": 2.31}}, "host_static_permittivity_in_r²SCAN_principal_values": [10.9, 10.9, 10.9], "r²SCAN": {"moments_and_shares": "within VASP's atomic spheres", "nearest_atoms_of_the_replaced_atom_Å": {"O": [2.04, 2.04, 2.08, 2.08, 2.11, 2.11]}, "by_charge": {"+1": {"is_settled": false, "nearest_atoms_Å": {"O": [1.98, 2.01, 2.07, 2.08, 2.14, 2.24]}, "guest_off_its_site_Å": 0.13, "largest_move_of_a_host_atom_Å": 0.13, "percent_of_the_trapped_carrier_on_the_guest": 0}, "0": {"nearest_atoms_Å": {"O": [2.02, 2.02, 2.09, 2.09, 2.16, 2.16]}, "guest_off_its_site_Å": 0.05, "largest_move_of_a_host_atom_Å": 0.03, "the_cell's_moment_μB": 0, "highest_filled_orbital": {"eV": -0.05, "percent_on_the_guest": 0}, "lowest_empty_orbital": {"eV": 2.78, "percent_on_the_guest": 0}}}}, "HSE06": {"moments_and_shares": "Hirshfeld's and Voronoi's, in our DFT code", "nearest_atoms_of_the_replaced_atom_Å": {"O": [2.03, 2.03, 2.07, 2.07, 2.1, 2.1]}, "by_charge": {"+2": {"is_settled": false, "nearest_atoms_Å": {"O": [2.0, 2.0, 2.07, 2.07, 2.11, 2.11]}, "guest_off_its_site_Å": 0.28, "largest_move_of_a_host_atom_Å": 0.82, "the_cell's_moment_μB": 0, "highest_filled_orbital": {"eV": -0.04, "percent_on_the_guest": 0}, "lowest_empty_orbital": {"eV": 3.93, "percent_on_the_guest": 1}}, "0": {"is_settled": false, "nearest_atoms_Å": {"O": [2.02, 2.02, 2.09, 2.09, 2.16, 2.17]}, "guest_off_its_site_Å": 0.07, "largest_move_of_a_host_atom_Å": 0.05, "the_cell's_moment_μB": 0, "highest_filled_orbital": {"eV": -0.04, "percent_on_the_guest": 0}, "lowest_empty_orbital": {"eV": 4.08, "percent_on_the_guest": 0}}}}, "DD-RSH-CAM": {"moments_and_shares": "Hirshfeld's and Voronoi's, in our DFT code", "nearest_atoms_of_the_replaced_atom_Å": {"O": [2.01, 2.02, 2.06, 2.06, 2.09, 2.09]}, "by_charge": {"+2": {"is_settled": false, "nearest_atoms_Å": {"O": [2.0, 2.0, 2.07, 2.07, 2.1, 2.1]}, "guest_off_its_site_Å": 0.26, "largest_move_of_a_host_atom_Å": 0.83, "the_cell's_moment_μB": 0, "highest_filled_orbital": {"eV": -0.04, "percent_on_the_guest": 0}, "lowest_empty_orbital": {"eV": 5.42, "percent_on_the_guest": 1}}, "0": {"is_settled": false, "nearest_atoms_Å": {"O": [2.02, 2.02, 2.08, 2.08, 2.16, 2.16]}, "guest_off_its_site_Å": 0.06, "largest_move_of_a_host_atom_Å": 0.04, "the_cell's_moment_μB": 0, "highest_filled_orbital": {"eV": -0.02, "percent_on_the_guest": 0}, "lowest_empty_orbital": {"eV": 5.57, "percent_on_the_guest": 0}}}}}, "structure": {"host": {"relaxed_in": "r²SCAN", "relaxed_by": "our DFT code", "cell": {"a": 6.133, "c": 8.615}, "sites": [["Zn", "4a", 0, 0.225, 0], ["Zn", "4c", 0.2538, 0.2538, 0.375], ["Sn", "4b", 0.5, 0.2339, 0], ["O", "8d", 0.0103, 0.2554, 0.7561], ["O", "8d", 0.2574, 0.4776, 0.9901]], "starting_structure": "a calculated one from the Alexandria database"}, "defect_in_r²SCAN": {"supercell_vectors_Å": [[6.133, 6.133, -8.615], [6.133, -6.133, -8.615], [-6.133, 6.133, -8.615]], "the_16_nearest_atoms_from_the_guest_by_charge_Å": {"+1, not settled": [["O", 1.49, -1.31, 0.03], ["O", -1.55, -1.28, -0.03], ["O", 0.09, 0.27, 2.05], ["O", -0.18, 0.29, -2.05], ["O", 1.4, 1.62, 0.08], ["O", -1.62, 1.55, -0.06], ["Zn", 3.04, 0.06, 0.0], ["Zn", 1.67, -1.31, 2.18], ["Zn", -1.71, -1.34, -2.14], ["Zn", -3.09, 0.14, 0.0], ["Sn", 1.58, 1.77, 2.14], ["Sn", -1.65, 1.76, -2.15], ["Zn", 1.5, -2.94, -1.09], ["Zn", -1.56, -2.91, 1.09], ["Zn", 1.47, 0.26, -3.23], ["Zn", -1.53, 0.25, 3.23]], "0": [["O", 1.5, -1.34, 0.03], ["O", -1.51, -1.34, -0.03], ["O", -0.13, 0.22, -2.07], ["O", 0.13, 0.22, 2.07], ["O", -1.5, 1.55, -0.09], ["O", 1.5, 1.56, 0.09], ["Zn", -3.06, 0.01, 0.0], ["Zn", 3.06, 0.01, 0.0], ["Zn", 1.69, -1.38, 2.17], ["Zn", -1.7, -1.38, -2.16], ["Sn", -1.63, 1.7, -2.15], ["Sn", 1.63, 1.7, 2.15], ["Zn", 1.52, -2.97, -1.08], ["Zn", -1.52, -2.97, 1.08], ["Zn", 1.51, 0.18, -3.23], ["Zn", -1.51, 0.18, 3.23]]}}}, "notes": {"on all the methods": ["Charges from +2 to −2 were calculated, in a supercell of 112 atoms whose images lie 12.2 Å apart. There, at one mean-value k-point, away from Γ, VASP relaxed 44 defect structures with PBEsol, and then, with r²SCAN, the best at each charge that the defect held. A relaxation stops, often at its first step in the second functional, once it is predicted to gain under 4 meV more in the first or 8 meV in the second (16 after its first step), and that gain is counted. One that runs out of steps may have up to 50 meV left. The size correction (after Kumagai and Oba) uses a static permittivity of 10.9. Of the structures in PBEsol, 16 began from random distortions, at charges of +2 and 0, and twelve of these came to no usable end. Where PBEsol left other forms near the best there, the lowest few were relaxed in r²SCAN too. That stage found no clearly lower state that is counted.", "An electron that might trap itself beside it wasn't sought.", "Every value leaves out spin–orbit coupling, which in r²SCAN hardly changes the host's gap. It is strong in the 5d shell of Hf, so any level or spin that involves that shell is less sure.", "The host was relaxed with its symmetry kept. On a coarser k-mesh that both codes took, VASP's gap with the supercell's PAW files differs from our DFT code's in HSE06 by −0.052 eV (−1.6%), and in DD-RSH-CAM by −0.070 eV (−1.5%). The conduction-band bottom is set by our DFT code's gap, so depths below it from VASP's cells would change by as much against VASP's own.", "DD-RSH-CAM's share of exact exchange comes from the electronic permittivity in r²SCAN, and wasn't made self-consistent. Fitted to the screening in the random-phase approximation on r²SCAN's bands, its inverse range is 1.46 Å⁻¹.", "The search can still miss a lower structure. In 91 settled defects of a random sample, twelve further random starting structures at each charge that they held lowered the least energy at some Fermi level by over 0.1 eV in 11, in r²SCAN's first supercell. The median of those falls was 0.4 eV (17% of the gap), and the largest 1.9 eV. Counting unstable charges too, 27 of 424 states fell by over 0.1 eV. This record's values include no such further random structures.", "To scale any error here, 0.1 eV is 3.1% of this crystal's gap in HSE06. The tests and other runs of ours that the methods' notes cite mostly used earlier builds of the programs."], "on r²SCAN": ["Aligned by the mean electrostatic potential, HSE06's valence-band top lies 0.96 eV below r²SCAN's, and its conduction-band bottom 0.30 eV above r²SCAN's, whose gap is 2.01 eV with the supercell's settings. Unless it is said below, a deep level stays put while those edges move, so its depth changes by that edge's shift.", "With r²SCAN, VASP also relaxed the states that are stable or nearly so in a larger supercell, of 280 atoms whose images lie 16.2 Å apart, and corrected them likewise. That changed their energies by +0.01 eV at +1 with the hole trapped and 0.00 eV at 0. The results include those changes, while the structures and the relaxation that follows a capture are the first cell's. Any other charge takes the change of the nearest one that was repeated without a trapped carrier. Counting from the valence-band top, the first cell alone gave (+1/0) at 0.46 eV. Not all of that is settled.", "At a charge of 0, it has 6 O at 2.02 to 2.16 Å, where Sn had 6 O at 2.03 to 2.11 Å. At a charge of +1 the defect has the localised hole. 31% of its orbital is on one Zn, with 53% in all on four O nearby. The Zn's 6 bonds to O, of 2.05 to 2.21 Å, change by between −0.17 and +0.03 Å.", "At a charge of +2 it or the atoms near it can rearrange, but the best such structure that was found misses being stable by 0.35 eV where it comes nearest: it has 6 O at 2.00 to 2.11 Å, where Sn had 6 O at 2.03 to 2.11 Å, and lies 0.3 Å off the site, and 2 O atoms have moved 0.8 Å off their sites, and two O have formed a bond of 1.52 Å.", "These energies put the crystal 7 meV per atom above its competing phases of other formulas, which is within the functional's error, so it is taken as level with them, which narrows the chemical potentials' range or fixes them.", "The following capture's numbers are only for information, and aren't settled, since the energy of one of its two charges isn't. At a charge of +1 the defect can capture an electron from the conduction-band bottom, which frees 2.82 eV. The atoms then move, by 1.9 amu^½ Å in mass-weighted distance, and give 0.67 eV to phonons, so the emission peaks at 2.15 eV. Of that relaxation, 0.26 eV is the correction for the cell's size, mostly for the ions' polarisation beyond it. The motion and its forces are only those within the cell. By the forces that set off that motion, the phonons' mean energy is 61 meV, and so the Huang–Rhys factor is 11. That makes the band 0.48 eV wide at half its height in the cold, and 0.52 eV at 300 K. The two states' parabolas cross 1.7 eV up, which is the classical barrier to capture without light. Any error in HSE06's gap passes into these energies.", "Where Hf has a partly filled d or f shell, its levels are less sure, since r²SCAN misplaces such a shell.", "A hole traps itself beside it by 0.45 eV, and in the perfect crystal by 0.42 eV, so the defect hardly binds it, and the energy and levels at a charge of +1 aren't counted.", "These numbers aren't settled, and are only for information. With the Fermi level at the valence-band top, the formation energy came out at 0.49 eV at a charge of +2 and 0.15 eV at +1. A localised carrier's energy is from an orbital of the distorted cell without it, and moves with its band edge from r²SCAN to HSE06. Counted from the valence-band top, the runs put the level (+1/0) at 0.45 eV.", "O₂ is taken as no richer than at 1000 K and 1 bar, and all else is at 0 K.", "In GaN, two holes that spread as far over their neighbours as this one still came out about 0.2 eV too deep, or 6% of its gap, in the larger supercell. HSE06 often makes so wide a gap too narrow, by a few tenths of an eV or, in the widest, by over 2 eV, so levels may lie further from one edge or both than is given, and one just inside the true gap may be missed. The edges' error also passes into the formation energies of charged states, and of those with a shallow or localised carrier.", "The chemical potentials rest on energies at 0 K in r²SCAN, by our DFT code, of the elements, the host and any competing phases, each relaxed within its symmetry and searched for lower magnetic states in small cells. Those phases were picked from lists of known and predicted crystals by earlier calculations and learned potentials' estimates, so one may have been missed. Unmeasured cells that seem to be only the host with a little of the guest weren't counted.", "The formation energy depends only on the difference between the two chemical potentials, and other pairs may give the same.", "Only the nearest neighbours are listed, so longer bonds may be left out."], "on HSE06": ["Our DFT code then relaxed the perfect cell and four of the defect's structures in HSE06, on the same lattice. The perfect cell's atoms moved by up to 0.02 Å, which gained 0.13 eV, and the defect's structures were given the same moves beforehand. The valence-band top and the gap of 3.31 eV are HSE06's by our DFT code for the crystal's own cell, whose atoms were relaxed likewise, but on a k-mesh and with its symmetry kept. That widened the gap by 0.04 eV.", "At each structure's end our DFT code searched for a lower electronic state, with the net spin free. The atoms were held in that search, so it can miss a state that is lower only once they have moved. For the states that count it found none more than 0.03 eV lower.", "At a charge of +1 the defect was also relaxed from the structure and spin that it has in DD-RSH-CAM, which gave the state that counts, whose gain on relaxing is from there.", "With r²SCAN, VASP also relaxed the states that are stable or nearly so in a larger supercell, of 280 atoms whose images lie 16.2 Å apart, and corrected them likewise. That changed their energies by +0.01 eV at +1 and 0.00 eV at 0. HSE06 wasn't run in that cell, and its energies at those charges are given the same changes. Any other charge takes the change of the nearest one that was repeated without a trapped carrier. Where its own hole is spread and not trapped, that state takes the change of the one without it.", "Its levels in HSE06 aren't settled, since the study in r²SCAN, with self-interaction taken out, traps a hole on it, and the hybrid binds it less than that study does, and by under 0.6 eV if at all, starting from a structure from that study.", "Counting from the valence-band top, the study from r²SCAN's energies, in HSE06's gap of 3.27 eV on r²SCAN's structure, has (+1/0) at 0.45 eV. That study's energy at a charge of +1 isn't plain r²SCAN's, whose self-interaction tends to spread a carrier. The trapped hole's energy is taken from its orbital, as calculated in the same structure without that carrier. Not all of that study's levels are settled.", "These further numbers aren't settled. By HSE06's own states, at +2, +1 and 0, the metastable (+1/0) lies 0.03 eV above the valence-band top, and (+2/0) lies 0.17 eV above the valence-band top. At a charge of +1 another structure lies 0.03 eV lower, but there a carrier has a wide orbital, which in so small a cell gains too much by exchange with itself."], "on DD-RSH-CAM": ["Our DFT code then relaxed the perfect cell and three of the defect's structures in DD-RSH-CAM, on the same lattice. The perfect cell's atoms moved by up to 0.04 Å, which gained 0.55 eV, and the defect's structures were given the same moves beforehand. The valence-band top and the gap of 4.78 eV are DD-RSH-CAM's by our DFT code for the crystal's own cell, whose atoms were relaxed likewise, but on a k-mesh and with its symmetry kept. That widened the gap by 0.08 eV. DD-RSH-CAM's share of exact exchange falls from 100% at short range to 24% at long range, which is the inverse of the crystal's electronic permittivity, and is half way between at 0.3 Å.", "The study in r²SCAN has these doubts. A hole traps itself beside it by 0.45 eV, and in the perfect crystal by 0.42 eV, so the defect hardly binds it, and the energy and levels at a charge of +1 aren't counted. The hybrid started only from its structures, so a level beside a charge of +1 isn't settled here either.", "At each structure's end our DFT code searched for a lower electronic state, with the net spin free. The atoms were held in that search, so it can miss a state that is lower only once they have moved. For the states that count it found none more than 0.03 eV lower.", "With r²SCAN, VASP also relaxed the states that are stable or nearly so in a larger supercell, of 280 atoms whose images lie 16.2 Å apart, and corrected them likewise. That changed their energies by +0.01 eV at +1 and 0.00 eV at 0. DD-RSH-CAM wasn't run in that cell, and its energies at those charges are given the same changes. Any other charge takes the change of the nearest one that was repeated without a trapped carrier. Where its own hole is spread and not trapped, that state takes the change of the one without it.", "As the Fermi level rises through the gap, the defect's charge seems to go from +2 to 0. (+2/0) isn't settled, and came out 1.24 eV above the valence-band top and 3.54 eV below the conduction-band bottom. It takes more than one electron at once, but there the charge +1 lies 0.01 eV higher, so near that a negative U isn't shown. No negative state was found to be stable in the gap.", "Counting from the valence-band top, the study from r²SCAN's energies, in HSE06's gap of 3.3 eV, has (+1/0) at 0.45 eV. That puts (+1/0) 2.82 eV below HSE06's conduction-band bottom. That study's energy at a charge of +1 isn't plain r²SCAN's, whose self-interaction tends to spread a carrier. The trapped hole's energy is taken from its orbital, as calculated in the same structure without that carrier. Not all of that study's levels are settled.", "At a charge of 0, it has 6 O at 2.02 to 2.16 Å, where Sn had 6 O at 2.01 to 2.09 Å. At a charge of +2, it has 6 O at 2.00 to 2.10 Å, where Sn had 6 O at 2.01 to 2.09 Å, and lies 0.3 Å off the site, and 2 O atoms have moved 0.8 Å off their sites, and two O have formed a bond of 1.46 Å.", "The defect's own relaxation in DD-RSH-CAM gained 0.09 eV at +2, 0.66 eV at +1 and 0.03 eV at 0. With self-interaction taken out, the study in r²SCAN traps a hole 0.45 eV from the valence-band top, at a charge of +1. Methods can differ by half an eV or more on such a carrier, even on one structure.", "The following capture's numbers are only for information, and aren't settled, since one of its two states isn't counted as stable. At a charge of +2 the defect can capture an electron from the conduction-band bottom, which frees 3.53 eV. Its luminescence isn't settled, since with the atoms held the charge of +1 didn't stay on the defect, so these numbers are only for information. The atoms then move, by 9.1 amu^½ Å in mass-weighted distance, and give 3.63 eV to phonons, which is more than that, so it gives off no light. Of that relaxation, 0.29 eV is the correction for the cell's size, mostly for the ions' polarisation beyond it. The motion and its forces are only those within the cell. By the forces that set off that motion, the phonons' mean energy is 3 meV, and so the Huang–Rhys factor is 1324. The two states' parabolas cross 0.00 eV up, which is the classical barrier to capture without light. Any error in DD-RSH-CAM's gap passes into these energies. This capture is at the level (+2/+1), 1.25 eV above the valence-band top and 3.53 eV below the conduction-band bottom. That isn't among the levels above, since the state at a charge of +1 misses being stable by 0.01 eV where it comes nearest. In that state, with one unpaired electron and 87% of the atoms' spin on one O, it has 6 O at 2.00 to 2.18 Å, where Sn had 6 O at 2.01 to 2.09 Å.", "Where Hf has a partly filled d or f shell, its levels are less sure, since its starting structures and spins come from semilocal functionals, and a hybrid too can misplace such a shell.", "In our tests on oxides of Zn, Cd or main-group metals, DD-RSH-CAM's gap was usually wider than the measured one, in nine of them by 0.7 eV on average. So this gap may be too wide, and levels may lie nearer one edge or both than is given.", "At a charge of +2, some of the holes are in a bond between the host's own O atoms. In DD-RSH-CAM the lowest such bond that we found in the perfect crystal, calculated likewise, has its own level (+2/0) 1.11 eV above the valence-band top.", "This Hf has no valence electron left to give once the defect's charge is 0, so at +2 the further holes are on the host's atoms.", "Only the nearest neighbours are listed, so longer bonds may be left out."]}, "run_times": ["HSE06 single point, with a search for lower states, in our DFT code (112 atoms): 18 s on one H100.", "HSE06 relaxation, with a search for lower states, in our DFT code (112 atoms): 21 s on one H200.", "HSE06 band edges of the host in our DFT code (28 atoms): 30 s on 16 vCPUs (AMD EPYC).", "HSE06 relaxation of the host's own cell in our DFT code (28 atoms): 87 s on 8 vCPUs (AMD EPYC).", "HSE06 band edges of the host in our DFT code (28 atoms): 61 s on 8 vCPUs (AMD EPYC).", "HSE06 relaxation, with a search for lower states, in our DFT code, 4 runs (112 atoms): 530 to 1,539 s each on 16 vCPUs (AMD EPYC).", "DD-RSH-CAM single point, with a search for lower states, in our DFT code, 2 runs (112 atoms): 419 to 858 s each on 16 vCPUs (AMD EPYC).", "DD-RSH-CAM relaxation, with a search for lower states, in our DFT code, 4 runs (112 atoms): 544 to 3,520 s each on 16 vCPUs (AMD EPYC).", "DD-RSH-CAM band edges of the host in our DFT code (28 atoms): 41 s on 16 vCPUs (AMD EPYC).", "DD-RSH-CAM relaxation of the host's own cell in our DFT code (28 atoms): 169 s on 8 vCPUs (Intel Xeon).", "DD-RSH-CAM band edges of the host in our DFT code (28 atoms): 123 s on 8 vCPUs (AMD EPYC).", "r²SCAN single point, with a search for lower states, in our DFT code, 3 runs (112 atoms): 63 to 72 s each on 16 vCPUs (AMD EPYC, Intel Xeon).", "r²SCAN single point of a reference in our DFT code, 2 runs (2 atoms): 3 to 7 s each on 8 vCPUs (AMD EPYC)."]}